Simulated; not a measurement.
{"formula": "Sc2InP", "space_group": "R-3m", "property": "optical response and colour of a metal", "method": {"name": "r²SCAN", "program": "dft", "known_error": "In our tests on 21 metals, its reflectance near 633 nm missed the measured one by 4 percentage points in the median, but by 19 to 28 in copper, TiN and AuAl₂, and in an earlier test by 38 in VN."}, "notes": ["The spectrum is that of independent particles, without local fields or spin–orbit coupling. The free electrons' damping isn't calculated, but taken as 0.1 eV. The transitions between bands are smeared by 0.1 eV, and their lifetimes, which would smooth peaks and dips, are left out.", "A reflectance is a flat surface's at normal incidence, and the colour is that of its mirror reflection in daylight. They and ε are means over polarisations. The film is free-standing and has that mean ε, and the sunlight is AM1.5G. The sphere is far smaller than the wavelength, and a value for a range is a mean over photon energy. The dip is the lowest clear local minimum from 390 to 750 nm, and its place is only rough.", "The lowest plasmon is taken as the first energy at which ε₁ rises through zero with an ε₂ under 2, or under 5 if that zero is sharp. The strongest peak of energy loss can lie far higher. Over 8 eV ε₁ often grazes zero, so the plasmon can be many eV wide, and another zero could have counted. Its energy hasn't been tested against measurement."], "values": {"unscreened_plasma_energy_of_free_electrons_eV": 4.01, "least_unscreened_plasma_energy_over_polarisations_eV": 3.13, "polarisation_of_plasmon_and_onset": "across c", "lowest_plasmon_eV": 15.07, "interband_onset_eV": null, "reflectance_percent": {"450 nm": 46, "550 nm": 46, "633 nm": 45, "650 nm": 45}, "permittivity_at_633_nm": {"ε1": 6.4, "ε2": 16}, "dip_in_reflectance": {"wavelength_nm": 740, "reflectance_percent": 44}, "interband_ε2": {"0.5 eV": 11, "0.75 eV": 12, "1 eV": 14, "1.25 eV": 19, "1.5 eV": 16, "2 eV": 16, "3 eV": 14, "5 eV": 5.9}, "colour_CIELAB": {"L*": 74, "a*": -1, "b*": 0, "C*": 1}, "sunlight_absorbed_by_an_opaque_piece_percent": 51, "daylight_through_a_10_nm_film_percent": 27, "width_of_hyperbolic_range_eV": 0.0, "absorption_of_a_small_sphere_in_water_um2_per_um3": {"400 to 700 nm": 14, "700 to 1350 nm": 6.8}, "mean_interband_ε2_from_800_to_2500_nm": 15}, "structure": {"cell": {"a": 3.65, "c": 22.815}, "sites": [["Sc", "6c", 0, 0, 0.232], ["In", "3a", 0, 0, 0], ["P", "3b", 0, 0, 0.5]], "relaxed_in": "r²SCAN", "starting_structure": "a calculated one from the Alexandria database"}, "ground_state": {"method": "r²SCAN", "program": "dft", "energy_above_hull_meV_per_atom": 61, "magnetic_order": "none"}, "notes_on_the_results": {"notes": ["The free electrons' plasma energy is 4.01 eV (4.4 across c and 3.1 along c). The plasmon is given for light polarised across c, where the crystal conducts best. That polarisation's ε₁ first rises through zero at 0.95 eV, but with an ε₂ of 15 that is too damped to count as a plasmon. The lowest zero that is sharp, or has little loss, is the plasmon at 15.07 eV.", "Up to 8 eV, the mean ε₂ of the transitions between bands has a local peak of 19 at 1.2 eV. For light polarised across c, the ε₂ of the transitions between bands is already over 1 at 0.3 eV, the lowest energy that is looked at, so no onset is given. A clear window, in which it stays under 1 just above the plasmon, is looked for only where the plasmon lies under 5 eV.", "At 633 nm, depending on the polarisation, it reflects 47% across c and 43% along c, a contrast of 4 points.", "The absorption of a small sphere of it in water has no strong, clear peak between 0.5 and 5 eV, but rises to 87 μm² per μm³ by 5 eV. The sphere's plasmon needs ε₁ near −3.5 and a small ε₂.", "From 2.51 eV to 3.94 eV, ε₁ is negative for one polarisation and positive for another, and that is the widest of several such stretches. But to count as hyperbolic it has to be larger in size than ε₂ in both, and no such range is 0.05 eV wide. Within that stretch it comes nearest at 3.33 eV, where ε is −2.4 + 13i across c and 2.6 + 14i along c."]}, "run_times": {"this_property": ["r²SCAN single point with independent-particle optics (4 atoms, 722 k-points, 361-point k-mesh for the optics, 57 bands, k·p interpolation between the k-points): 30 s on 4 vCPUs (AMD EPYC)."]}}